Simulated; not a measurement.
{"formula": "BaMg2Ag4Al", "space_group": "R-3m", "property": "plasma frequency and Fermi velocity", "method": {"name": "r²SCAN", "program": "The DFT code and BoltzTraP2 26.3.1", "known_error": "In our tests on 28 metals, its plasma frequencies missed the measured ones by 13% in the median and were mostly too high, most of all in the magnets Fe and FeSn, at 1.7 and 2.6 times the measured."}, "notes": ["BoltzTraP2 interpolated the bands from 2317 irreducible k-points. The sums over the Fermi surface are at 300 K, without spin–orbit coupling. The plasma frequency is Drude's, unscreened. All electrons are taken to have one mean free path λ, which isn't calculated. Correlations that make electrons heavier are left out."], "structure": {"cell": {"a": 4.601, "c": 29.902}, "sites": [["Ba", "3a", 0, 0, 0], ["Mg", "6c", 0, 0, 0.2318], ["Ag", "6c", 0, 0, 0.1366], ["Ag", "6c", 0, 0, 0.4117], ["Al", "3b", 0, 0, 0.5]], "relaxed_in": "r²SCAN", "starting_structure": "a calculated one from the Alexandria database"}, "values": {"plasma_frequency_eV": 5.04, "rms_fermi_velocity_1e5_m_per_s": 6.23, "resistivity_times_mean_free_path_1e-16_ohm_m2": 13.9, "lowest_plasma_frequency_eV": 3.69, "highest_plasma_frequency_eV": 5.59, "resistivity_times_mean_free_path_along_best_axis_1e-16_ohm_m2": 11.8, "resistivity_times_mean_free_path_along_worst_axis_1e-16_ohm_m2": 21.1}, "ground_state": {"method": "r²SCAN", "program": "dft", "energy_above_hull_meV_per_atom": 111, "magnetic_order": "none"}, "notes_on_the_results": {"notes": ["The plasma frequency is 5.59 eV in the ab plane and 3.69 along c, with a root mean square of 5.04. On their own k-mesh, these sums have 0.57 states per eV and atom at the Fermi level.", "The resistivity times λ is 11.8 × 10⁻¹⁶ Ω m² in the ab plane and 21.1 along c, with a harmonic mean of 13.9."]}, "run_times": {"this_property": ["r²SCAN single point with band energies (8 atoms, 338 k-points, bands at 50 k-points): 17 s on 4 vCPUs (Intel Xeon).", "r²SCAN single point with band energies, 9 runs (8 atoms, 338 k-points): from 7 s (bands at 144 k-points) to 44 s (bands at 1,158 k-points) on 16 vCPUs, summing to 3.2 min.", "BoltzTraP2, band interpolation and Boltzmann transport, 5 runs (8 atoms, 6 bands): from 11 s (50 irreducible k-points) to 51 s (2,317 irreducible k-points) on 4 vCPUs (AMD EPYC), summing to 1.7 min.", "Together these used 59 vCPU-minutes."]}}